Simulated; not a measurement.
{"formula": "Ba2PuTaO6", "space_group": "C2/m", "property": "magnetic ground state among collinear orders", "method": {"name": "r²SCAN+U (U = 1 eV on Pu)", "program": "dft", "known_error": "Our tests don't give its error for the magnetic order of a compound of Np or Pu, and it can choose the wrong order, or give one to a crystal that really has none."}, "notes": ["The moments are spins alone, and a site's is that within a sphere whose radius is about 0.4 of its atom's shortest bond.", "The values with spin–orbit coupling rest on a further run, with no atom moved and the spins started along c. All the others leave it out. A small change in an actinide's spin doesn't show that the coupling matters little.", "The moments on plutonium are the spins alone, without the orbital moment, which opposes the spin and is usually as large or larger. The real moments on plutonium, and their order, may be quite different, or they may vanish. With five 5f electrons plutonium's real moment is about 1 μB at most, and with six it is zero, so a larger spin here doesn't mean a larger real moment.", "With spin–orbit coupling a gap in r²SCAN+U is usually too narrow, so it needn't be nearer the real one than the gap without."], "caution": "Some of these results are doubtful; see the notes after them.", "values": {"magnetic_order": "antiferromagnetic", "kind_of_order_is_decided_in_this_method": true, "net_moment_μB_per_formula_unit": 0.0, "site_moments_μB": {"Pu": [4.34, -4.34]}, "with_spin_orbit": {"sizes_of_spin_moments_μB": {"Pu": 4.18}}, "without_it_on_the_same_k_points": {"sizes_of_spin_moments_μB": {"Pu": 4.34}}, "list_of_orders": [{"order": "the ground state's order (spins opposed in none of the Pu–Pu pairs at 6.03 Å, none at 6.05 Å and all at 6.09 Å)", "energy_meV_per_magnetic_atom": -1.4}, {"order": "spins opposed in all of the Pu–Pu pairs at 6.03 Å, half at 6.05 Å and 1/3 at 6.09 Å", "energy_meV_per_magnetic_atom": -1.3}, {"order": "spins opposed in all of the Pu–Pu pairs at 6.03 Å, half at 6.05 Å and 2/3 at 6.09 Å", "energy_meV_per_magnetic_atom": -0.9}, {"order": "spins opposed in none of the Pu–Pu pairs at 6.03 Å, all at 6.05 Å and 1/3 at 6.09 Å", "energy_meV_per_magnetic_atom": -0.9}, {"order": "parallel spins", "energy_meV_per_magnetic_atom": 0}]}, "structure": {"cell": {"a": 10.496, "b": 6.026, "c": 6.093, "beta": 125.04}, "sites": [["Ba", "4i", 0.2487, 0, 0.7438], ["Pu", "2a", 0, 0, 0], ["Ta", "2d", 0, 0.5, 0.5], ["O", "4i", 0.2714, 0, 0.2109], ["O", "8j", 0.0327, 0.2664, 0.3038]], "relaxed_in": "r²SCAN+U (U = 1 eV on Pu)", "starting_structure": "a calculated one from the Open Quantum Materials Database"}, "ground_state": {"method": "r²SCAN+U", "program": "dft", "energy_above_hull_meV_per_atom": 0}, "notes_on_the_results": {"notes": ["By their coarse meshes of k-points, the list's energies can be several meV off.", "Spins are parallel out to 6.05 Å, and opposed in all of the Pu–Pu pairs at 6.09 Å and in all at 8.57 Å. The spins form alternating (001) layers, 5.0 Å apart. With its spins parallel, the net moment is 5.00 μB per formula unit, which counts the spin outside the spheres too.", "This is the lowest state found from six collinear starts. The list's distances and energies, per Pu, are from rougher runs with fewer k-points, on the structure relaxed from parallel spins. With the full k-points, and relaxed only where that promised a gain, this state lies 0.9 meV per Pu below parallel spins. Relaxing this order promised next to no gain, so its structure is the one to which the parallel start relaxed. The list leaves out further states, from −0.5 up.", "The electrons with a U may settle in several states, and this is the lowest that a search found in this cell. A run that starts from free atoms' orbitals, with high parallel spins, ends instead in another insulating state. That lies 2 meV per atom above the lowest state that a search of the orbitals finds, with both on a starting guess that a learned potential had relaxed and DFT hadn't."]}}